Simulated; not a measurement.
{"formula": "Ca2Si5N8", "space_group": "Cc", "property": "surface energy and band edges", "of": {"face": "(0 0 1)", "terminations": ["Si, with CaN at 0.57 Å beneath it as cut", "Si, with 2 N at 0.42 Å beneath it as cut"]}, "method": {"name": "r²SCAN on a slab, with HSE06 for the band edges that are marked so", "program": "dft", "known_error": "We haven't tested such a face's values against measurement."}, "notes": ["The surface stress is rough: in our test on one face of a metal, it went from 0.8 to 1.9 N/m with the mesh and the thickness.", "The cut breaks 10.0 Ca–N (2.45 to 2.66 Å) and 7.5 Si–N (1.73 to 1.76 Å) bonds per nm², for the two new faces together.", "The slab's two sides differ, so its energy and stress are their means, and any pair of numbers is in the order of the terminations.", "The slab is bare and stoichiometric. A learned potential (PET-OMat) chose its cut and starting positions, from which r²SCAN relaxed it, with its middle held. A reconstruction may have been missed.", "The remaining notes are on the crystal's structure and ground state.", "The gap in r²SCAN is typically 20 to 30% too narrow, by our tests."], "caution": "Some of these results are doubtful; see the notes after them.", "values": {"mean_surface_energy_J_per_m2": 2.19, "ionisation_energy_eV": null, "electron_affinity_eV": null, "mean_tensile_surface_stress_averaged_over_directions_N_per_m": 1.4, "outer_atoms_move_out_from_slab_middle_A": [{"Si": -0.47}, {"Si": -0.31}]}, "structure": {"cell": {"a": 14.338, "b": 5.599, "c": 9.679, "beta": 111.99}, "sites": [["Ca", "4a", 0, 0.2361, 0], ["Ca", "4a", 0.1093, 0.2464, 0.6957], ["Si", "4a", 0.0571, 0.1941, 0.3511], ["Si", "4a", 0.2538, 0.0034, 0.061], ["Si", "4a", 0.2552, 0.2904, 0.3159], ["Si", "4a", 0.3549, 0.4977, 0.124], ["Si", "4a", 0.3618, 0.208, 0.866], ["N", "4a", 0.1283, 0.0098, 0.4944], ["N", "4a", 0.1306, 0.3437, 0.271], ["N", "4a", 0.2949, 0.258, 0.1677], ["N", "4a", 0.295, 0.017, 0.4138], ["N", "4a", 0.3027, 0.2476, 0.6737], ["N", "4a", 0.3331, 0.4859, 0.9329], ["N", "4a", 0.4803, 0.4968, 0.7155], ["N", "4a", 0.4861, 0.1395, 0.9275]], "relaxed_in": "r²SCAN", "starting_structure": "a calculated one from the Materials Project", "slab": {"atoms": 90, "thickness_A": 26.9, "surface_cell": {"a": 5.6, "b": 7.7, "gamma": 111.3}}}, "ground_state": {"method": "r²SCAN", "program": "dft", "energy_above_hull_meV_per_atom": 0, "magnetic_order": "none"}, "notes_on_the_results": {"notes": ["Once relaxed, the slab seems to have an electric field inside, which tilts its levels from one face to the other. So its levels are unreliable, and aren't given as values.", "Relaxing forms new Si–N bonds of 1.85 Å in place of severed ones.", "It moves Si atoms by up to 1.1 Å, so the values are of a face that has rearranged, and may no longer end as it was cut.", "The slab has no gap, because its faces have states of their own or charge passes between them. Moments or a larger reconstruction could open a gap and lower the energy.", "The surface stress isn't converged with thickness: a thinner slab gives 1.1 N/m."]}, "run_times": {"this_property": ["The learned potential PET-OMat, first guess at the structure, which DFT may not use (30 atoms): 14 s on 4 vCPUs (Intel Xeon).", "The learned potential PET-OMat, screening and relaxations of candidate slabs, 5 runs: from 2.2 min (at most 128 atoms, 1 face) to 13 min (at most 128 atoms, 12 faces) on 16 vCPUs, summing to 28 min.", "r²SCAN single point, 18 runs: from 17 s (60 atoms, 4 k-points, cell with vacuum) to 9.4 min (150 atoms, 48 k-points, cell with vacuum) on 16 vCPUs (AMD EPYC), summing to 43 min.", "r²SCAN single point, 4 runs (30 atoms): from 29 s (36 k-points) to 42 s (45 k-points) on 4 vCPUs (AMD EPYC), summing to 2.3 min.", "r²SCAN relaxation in a fixed cell, 5 runs (cell with vacuum): from 36 s (60 atoms, 9 k-points, 7 steps) to 4.8 min (90 atoms, 35 k-points, 8 steps) on 16 vCPUs (AMD EPYC), summing to 8.6 min.", "HSE06 single point with band energies (30 atoms, 20 k-points, bands at 3 k-points): 49 s on 16 vCPUs (AMD EPYC).", "r²SCAN single point with band energies, 2 runs (30 atoms, bands at 1 k-point): 21 s (20 k-points) and 22 s (30 k-points) on 4 vCPUs (AMD EPYC).", "r²SCAN single point with band energies (90 atoms, 9 k-points, bands at 17 k-points, cell with vacuum): 1.7 min on 16 vCPUs (AMD EPYC).", "HSE06 single point, 2 runs (60 atoms, cell with vacuum): 10 min (4 k-points) and 26 min (12 k-points) on 16 vCPUs (AMD EPYC).", "Together these used 31 vCPU-hours.", "These runs were for 4 cuts of its faces together."]}}